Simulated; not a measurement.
{"step": "Al(N(CH3)2)2(Cp)* → Al(N(CH3)2)2* + (Cp)*", "abbreviations": {"Cp": "cyclopentadienyl, C5H5"}, "face": "IrAl(110)", "about": "Part of a network of reactions for the thermal atomic layer deposition of IrAl on itself. The slab was cut from the crystal at rev-vdW-DF2's lattice (a = 3.006 Å), and is 6.5 Å thick, with its lowest 50% of atoms held and Al and Ir outermost. In rev-vdW-DF2 it had the lowest surface energy, by only 1 to 3%, of 8 endings of 5 low-index faces that aren't polar, each in its smallest cell, at chemical potentials midway between those of the film's equilibria with its two neighbouring solids. In rev-vdW-DF2's tests of this slab with Cl, CO and an adatom, a finer k-mesh than the energies' moved an energy of adsorption by up to 0.04 eV (2.2%), a wider cell (where the site was the same) by 0.02 eV (1.0%), and more held layers by 0.08 eV (4.1%), where the percentages are of those energies' mean size.", "method": "Plane-wave PAW DFT in our DFT code. rev-vdW-DF2 made the structures and vibrations, from starts that learned potentials proposed, and r²SCAN+rVV10, optB88-vdW and RPBE are single points on those structures. optB88-vdW is close kin to rev-vdW-DF2, so their agreement shows little, and RPBE has no dispersion, so it binds large fragments too weakly. A star marks what is adsorbed. Each fragment is alone in its cell on a clean face, where a film that grows is crowded and rough. Energies are electronic, with no zero-point energy unless they say so. The slab is Al56Ir56, with its lowest 56 atoms held, in a cell of 1.79 nm² by 25 Å, with a dipole correction. Its k-mesh is 2×2 shifted for structures and 2×2 shifted for energies, which are extrapolated from a Gaussian smearing of 0.2 eV. Each energy had a search for lower electronic states. rev-vdW-DF2's also tested for a magnet, and the other methods have spin only where it found one. Wavenumbers are with the slab held still, so by the reduced mass the stretch of a bond to one of its atoms is too low, by up to about half where that atom is much the lighter. Reactants and products are each at their lowest found, and apart, from runs that aren't among those timed here. Free molecules and solids were relaxed in rev-vdW-DF2 too, in cells and meshes of their own, and each method has one cutoff for them and the slab. Atoms count as bonded within 1.22 times the sum of their covalent radii plus 0.1 Å, and hollows of different stacking aren't told apart.", "search": "The learned potential PET-MAD began 32 scans, and refined the lowest, which it also tried at 24 other places. Another learned potential climbed from 32 copies of the lowest tops. DFT tried 2 of the lowest paths, and a lower one may exist. Moves between sites and conformers are taken to be faster than the step. One calculator jumped between all these structures, which is the likely cause of any warning on its trajectory's energy.", "known_errors": ["Against 15 barriers of small molecules on Ru, Rh, Ir and NiAl, derived from measurements (three are those of functionals that match molecular beams, one of them RPBE), the mean absolute error was 0.41 eV (46% of the mean size) in rev-vdW-DF2, 0.50 (55%) in r²SCAN+rVV10, 0.35 (39%) in optB88-vdW and 0.16 (18%) in RPBE. On average rev-vdW-DF2 put the 7 from the gas 0.56 eV (77%) too low, the 5 splittings on the surface 0.29 eV (31%) too low and the 3 recombinations 0.28 eV (22%) too high. In rev-vdW-DF2, 29 differences between them of over 0.2 eV (0.87 on average) were 58% off, and 86% had the right sign. So rev-vdW-DF2 missed our pass mark (0.2 eV and 25%, with differences under 50% off and 85% right in sign). RPBE met it. Trends between faces are barely tested. No measured case had a halogen, a precursor or a large ligand, or was on Mo or a silicide.", "In all 26 whole reactions that were checked against tabulated enthalpies (of metal halides, carbonyls and RuO₄), all four methods put the way from the gaseous precursor to the film too far uphill, by a mean 1.6 to 1.9 eV a molecule (47% to 57% of the mean size). Their spread doesn't show this error, and how it's shared among the steps is unknown.", "A random 162 steps were searched again on PET-MAD alone, about three times as hard and from another seed. In rev-vdW-DF2 its top was over 0.1 eV lower (about 14% of a typical barrier) in 24, and that much higher in 11. Only 10 of the lower ones were converged saddles that lead to the products, and those were at most 0.5 eV lower.", "As a test of the program alone, VASP made r²SCAN+rVV10 single points on the same structures for 1099 steps of smaller fragments without spin. Its barriers differed from our DFT code's by a mean 0.004 eV (0.6% of their mean size), and by at most 0.03."], "outcome": "The top is a saddle that was converged on DFT's forces, with a negative curvature along its mode. DFT relaxations from its two sides gave the structures before and after it. Those could stop at 0.05 eV/Å, so either may be a shelf and no true minimum.", "top_above_the_reactants_eV": {"rev-vdW-DF2": 0.51, "r²SCAN+rVV10": 0.6, "optB88-vdW": 0.44, "RPBE": 0.43, "range": "0.17 eV, 34% of their mean size (0.16 eV without RPBE)"}, "top_above_the_free_molecule_eV": {"rev-vdW-DF2": -3.11, "r²SCAN+rVV10": -3.61, "optB88-vdW": -2.93, "RPBE": -0.85, "range": "2.76 eV, 105% of their mean size (0.68 eV without RPBE)", "signs": "agree"}, "reaction_energy_eV": {"rev-vdW-DF2": -0.43, "r²SCAN+rVV10": -0.19, "optB88-vdW": -0.58, "RPBE": -0.61, "range": "0.42 eV, 93% of their mean size (0.39 eV without RPBE)", "signs": "agree"}, "rates": {"about": "By transition-state theory, at kT/h over the highest in free energy of the top and the two sides, with no tunnelling, diffusion or count of equivalent paths. Where two fragments meet, a constant is per site, and is to be multiplied by both coverages. The adsorbate's atoms vibrate harmonically on a rigid slab, with imaginary modes and those under 50 cm⁻¹ raised to that, which understates the entropy of what is loosely bound.", "°C": [200, 300, 400], "forward": {"rev-vdW-DF2_zero_point_change_to_the_top_eV": -0.02, "rev-vdW-DF2_prefactor_over_the_top_at_300_°C_per_s": "2.1e+13", "log10_rate_constant_per_s": {"rev-vdW-DF2": [8.0, 9.0, 9.7], "r²SCAN+rVV10": [7.0, 8.2, 9.0], "optB88-vdW": [8.7, 9.6, 10.2], "RPBE": [8.9, 9.7, 10.3], "range": [1.9, 1.5, 1.3], "range_without_RPBE": [1.7, 1.4, 1.2]}}, "backward": {"rev-vdW-DF2_zero_point_change_to_the_top_eV": -0.03, "rev-vdW-DF2_prefactor_over_the_top_at_300_°C_per_s": "9.3e+12", "log10_rate_constant_per_s": {"rev-vdW-DF2": [3.3, 5.0, 6.2], "r²SCAN+rVV10": [4.9, 6.3, 7.3], "optB88-vdW": [2.4, 4.3, 5.6], "RPBE": [2.2, 4.1, 5.4], "range": [2.7, 2.2, 1.9], "range_without_RPBE": [2.5, 2.0, 1.7]}}, "from_the_gas": {"about": "Of an ideal gas that is trapped at every collision, and then either leaves or takes this step, on 15 sites a nm².", "collisions_per_site_and_s_at_10_Pa": [6000.0, 5500.0, 5000.0], "log10_chance_per_collision": {"rev-vdW-DF2": [0.0, 0.0, 0.0], "r²SCAN+rVV10": [0.0, 0.0, 0.0], "optB88-vdW": [0.0, 0.0, 0.0], "RPBE": [-0.1, -0.9, -1.9], "range": [0.1, 0.9, 1.9], "range_without_RPBE": [0.0, 0.0, 0.0]}}}, "in_rev-vdW-DF2": {"apart": {"Al(N(CH3)2)2(Cp)*": "Al to 1 Al and 2 Ir; N to 1 Ir; C to 1 Ir (×4); C to 1 Al", "Al(N(CH3)2)2*": "Al to 2 Al and 2 Ir; N to 1 Al (×2)", "(Cp)*": "C to 1 Ir (×3); C to 1 Al"}, "along_the_path": {"before": {"eV_against_the_top_on_the_structures_mesh": -0.5, "parting_Al1–C26_Å": 2.19, "bonded": "Al to 1 Al and 2 Ir; N to 1 Ir; C to 1 Ir (×4); C to 1 Al"}, "top": {"eV_against_the_top_on_the_structures_mesh": 0.0, "parting_Al1–C26_Å": 2.73, "bonded": "Al to 1 Al and 2 Ir; N to 1 Ir; C to 1 Ir (×3)"}, "after": {"eV_against_the_top_on_the_structures_mesh": -0.02, "parting_Al1–C26_Å": 2.97, "bonded": "Al to 2 Al and 2 Ir; N to 1 Ir; C to 1 Ir (×2); C to 1 Al and 1 Ir"}}, "at_the_top": {"bonds_to_the_slab_Å": {"Al1–Ir(s)": [2.43, 2.9], "Al1–Al(s)": [2.88], "N6–Ir(s)": [2.29], "C20–Ir(s)": [2.24], "C22–Ir(s)": [2.26], "C24–Ir(s)": [2.29]}, "own_bonds_Å": {"Al1–N6": 1.94, "C2–N6": 1.48, "N6–C7": 1.48, "Al1–N15": 1.8, "C11–N15": 1.45, "N15–C16": 1.45, "C20–C22": 1.5, "C22–C24": 1.45, "C24–C26": 1.47, "C20–C28": 1.45, "C26–C28": 1.4}, "bader_charge_e": 0.26, "bader_charges_e": {"Al1": 2.2, "C2": 0.29, "N6": -1.22, "C7": 0.31, "C11": 0.36, "N15": -1.4, "C16": 0.34, "C20": -0.12, "C22": -0.2, "C24": -0.1, "C26": -0.26, "C28": -0.06}, "work_function_eV": {"clean": 5.18, "with_it": 4.38}, "d_band_centre_of_the_bonded_atoms_when_clean_eV": -1.7, "largest_move_of_a_slab_atom_Å": 0.18, "wavenumbers_cm-1": "144i 47 72 75 89 106 111 138 162 172 192 198 203 223 236 240 272 286 298 301 334 340 371 397 464 532 563 591 625 634 749 800 821 832 882 899 900 937 953 969 998 1014 1032 1043 1052 1063 1077 1100 1121 1124 1154 1191 1221 1249 1250 1289 1331 1383 1392 1393 1400 1410 1417 1422 1427 1432 1438 1446 1449 1467 2844 2848 2868 2870 2881 2885 2931 2939 2960 2971 2992 3028 3049 3057 3088 3100 3112", "structure_Å": "Al1 0.00 0.00 2.04; C2 0.52 2.65 2.75; H3 0.44 2.57 3.85; H4 -0.50 2.73 2.35; H5 1.04 3.60 2.52; N6 1.24 1.48 2.21; C7 2.56 1.47 2.89; H8 3.15 0.61 2.58; H9 3.12 2.38 2.64; H10 2.43 1.44 3.99; C11 -0.27 -0.10 4.92; H12 0.67 0.48 4.85; H13 -0.05 -1.02 5.50; H14 -0.98 0.50 5.52; N15 -0.80 -0.41 3.61; C16 -2.03 -1.17 3.70; H17 -1.88 -2.13 4.24; H18 -2.43 -1.40 2.70; H19 -2.82 -0.62 4.25; C20 2.29 -3.99 1.95; H21 2.21 -4.99 2.37; C22 3.64 -3.33 1.88; H23 4.52 -3.86 2.25; C24 3.45 -1.92 2.14; H25 4.25 -1.31 2.56; C26 2.04 -1.73 2.54; H27 1.73 -0.95 3.24; C28 1.39 -2.96 2.44; H29 0.36 -3.16 2.75; Al(s) 1.49 -1.34 -0.03; Ir(s) -0.93 -0.44 -0.16; Ir(s) 1.52 1.30 -0.05; Ir(s) 1.51 -3.94 -0.15; Ir(s) 3.92 -2.24 -0.07"}}, "notes": ["Whatever has over nine atoms other than H is in a wider cell than the rest. Each energy is taken against its own cell's clean slab.", "No barrier was sought between the gas and its adsorbed state."], "doubts": ["Some of these results are doubtful; see the notes after them."], "notes_on_the_results": {"doubts": ["Al(N(CH3)2)2(Cp)* has a ring that lies on the slab, and holds its Al by only one carbon, so it's well on the way to splitting."]}, "run_times": ["a search for a fragment's poses with the learned potential PET-MAD (141 atoms): 2,745 s on 16 vCPUs (Intel Xeon).", "a search for a step's saddles with the learned potential PET-MAD (141 atoms): 1,094 s on 16 vCPUs (AMD EPYC).", "rev-vdW-DF2 search for a saddle and its ends in our DFT code, with the learned potential PET-MAD choosing the steps, 2 runs (141 atoms): 523 to 837 s each on 16 vCPUs (AMD EPYC, Intel Xeon).", "rev-vdW-DF2 relaxation of a slab in our DFT code (112 atoms): 81 s on 16 vCPUs (AMD EPYC).", "rev-vdW-DF2 single point on a slab in our DFT code, with a search for lower electronic states, 3 runs (112 to 141 atoms): 57 to 543 s each on 16 vCPUs (AMD EPYC, Intel Xeon).", "r²SCAN+rVV10 single point on a slab in our DFT code, with a search for lower electronic states, 2 runs (112 to 141 atoms): 245 to 339 s each on 16 vCPUs (AMD EPYC, Intel Xeon).", "optB88-vdW single point on a slab in our DFT code, with a search for lower electronic states, 2 runs (112 to 141 atoms): 64 to 75 s each on 16 vCPUs (AMD EPYC).", "RPBE single point on a slab in our DFT code, with a search for lower electronic states, 2 runs (112 to 141 atoms): 50 to 112 s each on 16 vCPUs (AMD EPYC, Intel Xeon).", "searches for saddles and their ends with a learned potential, and not DFT (141 atoms): 25 s on one shared H100.", "rev-vdW-DF2 force constants of an adsorbate by finite differences in our DFT code, 5 runs (141 atoms): 929 to 3,236 s each on 16 vCPUs (AMD EPYC, Intel Xeon)."]}